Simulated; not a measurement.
{"formula": "Ba6Mn5O16", "space_group": "Cmce", "property": "infrared spectrum", "method": {"name": "r²SCAN+U (U = 1.7 eV on Mn), from the harmonic vibrations at Γ and the Born charges, with those charges from Berry phases, and with the electronic permittivity in HSE06", "program": "dft", "known_error": "In our tests of r²SCAN on 200 measured infrared and Raman lines of 41 crystals, half of the frequencies were within 1.6% and nine in ten within 7%, soft ones worst, but no intensity was compared with a measurement; none of those tests was on a magnet."}, "notes": ["In our tests HSE06's electronic permittivity was 5% below the measured one in MnO, and 7 to 25% below PBEsol+U's in four oxides.", "By symmetry, the optical modes are 23Ag + 16B1g + 15B2g + 24B3g, seen in Raman spectra alone; 25B1u + 24B2u + 16B3u, seen in infrared spectra alone; and 16Au, seen in neither.", "Only a few kinds of bond are examined in naming a mode's motion, so it may also stretch others.", "The lines are at their harmonic, transverse frequencies. Stability away from Γ wasn't calculated. Intensities are areas, averaged over directions and for a mole of the formula as it's written. A relative one has the largest as 100, and is null where symmetry forbids the line. Brackets give the direction of the field that is absorbed. Only the main shares of the kinetic energy are given.", "The remaining notes are on the crystal's structure and ground state.", "In our tests on oxides, the gap in r²SCAN with a U missed measured ones by 0.5 eV on average, and was about as often too wide as too narrow.", "r²SCAN+U can choose the wrong magnetic order, or give one to a crystal that really has none."], "caution": "Some of these results are doubtful; see the notes after them.", "values": {"infrared_active_lines": 65, "strongest_line_cm-1": 385, "its_intensity_km_per_mol": 2927, "total_intensity_km_per_mol": 22883, "highest_polar_longitudinal_frequency_cm-1": 752, "lines": [{"frequency_cm-1": 42, "symmetry": "B1g", "relative_intensity": null, "raman_active": true, "kinetic_energy": "Ba 60%, O 21%, Mn 19%"}, {"frequency_cm-1": 48, "symmetry": "Au", "relative_intensity": null, "raman_active": false, "kinetic_energy": "Ba 71%, Mn 16%"}, {"frequency_cm-1": 49, "symmetry": "B1u (∥ c)", "relative_intensity": 0, "raman_active": false, "kinetic_energy": "Ba 70%, Mn 15%"}, {"frequency_cm-1": 55, "symmetry": "Ag", "relative_intensity": null, "raman_active": true, "kinetic_energy": "Ba 83%"}, {"frequency_cm-1": 55, "symmetry": "B3g", "relative_intensity": null, "raman_active": true, "kinetic_energy": "Ba 94%"}, {"frequency_cm-1": 63, "symmetry": "Ag", "relative_intensity": null, "raman_active": true, "kinetic_energy": "Ba 93%"}, {"frequency_cm-1": 64, "symmetry": "B2u (∥ b)", "relative_intensity": 0, "raman_active": false, "kinetic_energy": "Ba 94%"}, {"frequency_cm-1": 64, "symmetry": "B1u (∥ c)", "relative_intensity": 9, "raman_active": false, "kinetic_energy": "Ba 67%, O 19%"}, {"frequency_cm-1": 73, "symmetry": "B3g", "relative_intensity": null, "raman_active": true, "kinetic_energy": "Ba 89%"}, {"frequency_cm-1": 74, "symmetry": "B2u (∥ b)", "relative_intensity": 0, "raman_active": false, "kinetic_energy": "Ba 95%"}, {"frequency_cm-1": 76, "symmetry": "Ag", "relative_intensity": null, "raman_active": true, "kinetic_energy": "Ba 94%"}, {"frequency_cm-1": 80, "symmetry": "B1u (∥ c)", "relative_intensity": 2, "raman_active": false, "kinetic_energy": "Ba 95%"}, {"frequency_cm-1": 80, "symmetry": "B3u (∥ a)", "relative_intensity": 0, "raman_active": false, "kinetic_energy": "Ba 75%"}, {"frequency_cm-1": 82, "symmetry": "B2g", "relative_intensity": null, "raman_active": true, "kinetic_energy": "Ba 88%"}, {"frequency_cm-1": 82, "symmetry": "B3g", "relative_intensity": null, "raman_active": true, "kinetic_energy": "Ba 88%"}, {"frequency_cm-1": 83, "symmetry": "B2u (∥ b)", "relative_intensity": 0, "raman_active": false, "kinetic_energy": "Ba 83%"}, {"frequency_cm-1": 88, "symmetry": "B3g", "relative_intensity": null, "raman_active": true, "kinetic_energy": "Ba 94%"}, {"frequency_cm-1": 94, "symmetry": "B1u (∥ c)", "relative_intensity": 2, "raman_active": false, "kinetic_energy": "Ba 92%"}, {"frequency_cm-1": 97, "symmetry": "Au", "relative_intensity": null, "raman_active": false, "kinetic_energy": "Ba 95%"}, {"frequency_cm-1": 100, "symmetry": "B1g", "relative_intensity": null, "raman_active": true, "kinetic_energy": "Ba 95%"}, {"frequency_cm-1": 105, "symmetry": "B2g", "relative_intensity": null, "raman_active": true, "kinetic_energy": "Ba 94%"}, {"frequency_cm-1": 106, "symmetry": "B3u (∥ a)", "relative_intensity": 2, "raman_active": false, "kinetic_energy": "Ba 93%"}, {"frequency_cm-1": 110, "symmetry": "Ag", "relative_intensity": null, "raman_active": true, "kinetic_energy": "Ba 99%"}, {"frequency_cm-1": 113, "symmetry": "B1g", "relative_intensity": null, "raman_active": true, "kinetic_energy": "Ba 98%"}, {"frequency_cm-1": 114, "symmetry": "B2u (∥ b)", "relative_intensity": 0, "raman_active": false, "kinetic_energy": "Ba 95%"}, {"frequency_cm-1": 116, "symmetry": "Au", "relative_intensity": null, "raman_active": false, "kinetic_energy": "Ba 90%"}, {"frequency_cm-1": 117, "symmetry": "B3g", "relative_intensity": null, "raman_active": true, "kinetic_energy": "Ba 93%"}, {"frequency_cm-1": 118, "symmetry": "B1u (∥ c)", "relative_intensity": 2, "raman_active": false, "kinetic_energy": "Ba 84%"}, {"frequency_cm-1": 120, "symmetry": "B2g", "relative_intensity": null, "raman_active": true, "kinetic_energy": "Ba 95%"}, {"frequency_cm-1": 121, "symmetry": "Ag", "relative_intensity": null, "raman_active": true, "kinetic_energy": "Ba 92%"}, {"frequency_cm-1": 123, "symmetry": "B3g", "relative_intensity": null, "raman_active": true, "kinetic_energy": "Ba 92%"}, {"frequency_cm-1": 127, "symmetry": "B1u (∥ c)", "relative_intensity": 4, "raman_active": false, "kinetic_energy": "Ba 90%"}, {"frequency_cm-1": 127, "symmetry": "B2u (∥ b)", "relative_intensity": 4, "raman_active": false, "kinetic_energy": "Ba 56%, Mn 26%, O 18%"}, {"frequency_cm-1": 133, "symmetry": "Ag", "relative_intensity": null, "raman_active": true, "kinetic_energy": "Ba 90%"}, {"frequency_cm-1": 134, "symmetry": "B1g", "relative_intensity": null, "raman_active": true, "kinetic_energy": "O 62%, Ba 24%"}, {"frequency_cm-1": 135, "symmetry": "B2u (∥ b)", "relative_intensity": 9, "raman_active": false, "kinetic_energy": "Ba 54%, O 24%, Mn 22%"}, {"frequency_cm-1": 137, "symmetry": "B3u (∥ a)", "relative_intensity": 9, "raman_active": false, "kinetic_energy": "O 53%, Ba 29%, Mn 18%"}, {"frequency_cm-1": 144, "symmetry": "B2g", "relative_intensity": null, "raman_active": true, "kinetic_energy": "O 94%"}, {"frequency_cm-1": 148, "symmetry": "B1u (∥ c)", "relative_intensity": 9, "raman_active": false, "kinetic_energy": "O 35%, Ba 33%, Mn 32%"}, {"frequency_cm-1": 151, "symmetry": "Au", "relative_intensity": null, "raman_active": false, "kinetic_energy": "O 54%, Ba 24%, Mn 22%"}, {"frequency_cm-1": 152, "symmetry": "B2u (∥ b)", "relative_intensity": 10, "raman_active": false, "kinetic_energy": "O 48%, Ba 32%, Mn 20%"}, {"frequency_cm-1": 153, "symmetry": "Ag", "relative_intensity": null, "raman_active": true, "kinetic_energy": "O 69%, Ba 19%"}, {"frequency_cm-1": 154, "symmetry": "B3u (∥ a)", "relative_intensity": 29, "raman_active": false, "kinetic_energy": "Ba 38%, O 34%, Mn 28%"}, {"frequency_cm-1": 158, "symmetry": "B1g", "relative_intensity": null, "raman_active": true, "kinetic_energy": "O 79%"}, {"frequency_cm-1": 158, "symmetry": "B3g", "relative_intensity": null, "raman_active": true, "kinetic_energy": "O 40%, Mn 40%, Ba 19%"}, {"frequency_cm-1": 163, "symmetry": "B2u (∥ b)", "relative_intensity": 20, "raman_active": false, "kinetic_energy": "O 51%, Mn 28%, Ba 21%"}, {"frequency_cm-1": 171, "symmetry": "Ag", "relative_intensity": null, "raman_active": true, "kinetic_energy": "O 44%, Mn 34%, Ba 22%"}, {"frequency_cm-1": 172, "symmetry": "Au", "relative_intensity": null, "raman_active": false, "kinetic_energy": "O 76%"}, {"frequency_cm-1": 175, "symmetry": "B1g", "relative_intensity": null, "raman_active": true, "kinetic_energy": "O 63%, Mn 26%"}, {"frequency_cm-1": 177, "symmetry": "B3g", "relative_intensity": null, "raman_active": true, "kinetic_energy": "O 39%, Mn 36%, Ba 25%"}, {"frequency_cm-1": 182, "symmetry": "B2g", "relative_intensity": null, "raman_active": true, "kinetic_energy": "O 53%, Mn 31%, Ba 16%"}, {"frequency_cm-1": 191, "symmetry": "B3u (∥ a)", "relative_intensity": 1, "raman_active": false, "kinetic_energy": "O 88%"}, {"frequency_cm-1": 193, "symmetry": "B2g", "relative_intensity": null, "raman_active": true, "kinetic_energy": "O 89%"}, {"frequency_cm-1": 198, "symmetry": "B1u (∥ c)", "relative_intensity": 0, "raman_active": false, "kinetic_energy": "O 52%, Mn 45%"}, {"frequency_cm-1": 202, "symmetry": "Ag", "relative_intensity": null, "raman_active": true, "kinetic_energy": "Mn 53%, O 44%"}, {"frequency_cm-1": 212, "symmetry": "B2u (∥ b)", "relative_intensity": 8, "raman_active": false, "kinetic_energy": "Mn 49%, O 47%"}, {"frequency_cm-1": 213, "symmetry": "B1u (∥ c)", "relative_intensity": 0, "raman_active": false, "kinetic_energy": "O 62%, Mn 37%"}, {"frequency_cm-1": 218, "symmetry": "Au", "relative_intensity": null, "raman_active": false, "kinetic_energy": "O 50%, Mn 44%"}, {"frequency_cm-1": 223, "symmetry": "B1g", "relative_intensity": null, "raman_active": true, "kinetic_energy": "O 84%, Mn 16%"}, {"frequency_cm-1": 229, "symmetry": "B3u (∥ a)", "relative_intensity": 0, "raman_active": false, "kinetic_energy": "O 58%, Mn 40%"}, {"frequency_cm-1": 239, "symmetry": "Au", "relative_intensity": null, "raman_active": false, "kinetic_energy": "O 99%"}, {"frequency_cm-1": 246, "symmetry": "B3g", "relative_intensity": null, "raman_active": true, "kinetic_energy": "O 50%, Mn 49%"}, {"frequency_cm-1": 246, "symmetry": "B3u (∥ a)", "relative_intensity": 0, "raman_active": false, "kinetic_energy": "O 85%"}, {"frequency_cm-1": 255, "symmetry": "B3g", "relative_intensity": null, "raman_active": true, "kinetic_energy": "O 71%, Mn 29%"}, {"frequency_cm-1": 257, "symmetry": "B2u (∥ b)", "relative_intensity": 0, "raman_active": false, "kinetic_energy": "Mn 62%, O 37%"}, {"frequency_cm-1": 265, "symmetry": "B1u (∥ c)", "relative_intensity": 1, "raman_active": false, "kinetic_energy": "Mn 74%, O 25%"}, {"frequency_cm-1": 274, "symmetry": "B2g", "relative_intensity": null, "raman_active": true, "kinetic_energy": "O 73%, Mn 26%"}, {"frequency_cm-1": 282, "symmetry": "Au", "relative_intensity": null, "raman_active": false, "kinetic_energy": "O 85%"}, {"frequency_cm-1": 285, "symmetry": "Ag", "relative_intensity": null, "raman_active": true, "kinetic_energy": "O 57%, Mn 41%"}, {"frequency_cm-1": 287, "symmetry": "B3u (∥ a)", "relative_intensity": 1, "raman_active": false, "kinetic_energy": "O 91%"}, {"frequency_cm-1": 288, "symmetry": "B1g", "relative_intensity": null, "raman_active": true, "kinetic_energy": "O 95%"}, {"frequency_cm-1": 288, "symmetry": "B2g", "relative_intensity": null, "raman_active": true, "kinetic_energy": "O 97%"}, {"frequency_cm-1": 291, "symmetry": "B1u (∥ c)", "relative_intensity": 3, "raman_active": false, "kinetic_energy": "O 57%, Mn 42%"}, {"frequency_cm-1": 297, "symmetry": "Au", "relative_intensity": null, "raman_active": false, "kinetic_energy": "Mn 52%, O 48%"}, {"frequency_cm-1": 303, "symmetry": "B1g", "relative_intensity": null, "raman_active": true, "kinetic_energy": "O 79%, Mn 21%"}, {"frequency_cm-1": 303, "symmetry": "B3u (∥ a)", "relative_intensity": 11, "raman_active": false, "kinetic_energy": "O 60%, Mn 40%"}, {"frequency_cm-1": 317, "symmetry": "B2u (∥ b)", "relative_intensity": 0, "raman_active": false, "kinetic_energy": "Mn 60%, O 39%"}, {"frequency_cm-1": 321, "symmetry": "B3g", "relative_intensity": null, "raman_active": true, "kinetic_energy": "O 74%, Mn 26%", "motion": "stretches Mn–O"}, {"frequency_cm-1": 326, "symmetry": "Ag", "relative_intensity": null, "raman_active": true, "kinetic_energy": "O 70%, Mn 29%", "motion": "stretches Mn–O"}, {"frequency_cm-1": 332, "symmetry": "B1g", "relative_intensity": null, "raman_active": true, "kinetic_energy": "O 69%, Mn 30%", "motion": "stretches Mn–O"}, {"frequency_cm-1": 339, "symmetry": "B3g", "relative_intensity": null, "raman_active": true, "kinetic_energy": "O 87%"}, {"frequency_cm-1": 344, "symmetry": "Ag", "relative_intensity": null, "raman_active": true, "kinetic_energy": "O 71%, Mn 29%"}, {"frequency_cm-1": 350, "symmetry": "B1u (∥ c)", "relative_intensity": 87, "raman_active": false, "kinetic_energy": "O 66%, Mn 34%"}, {"frequency_cm-1": 351, "symmetry": "B2g", "relative_intensity": null, "raman_active": true, "kinetic_energy": "O 91%"}, {"frequency_cm-1": 356, "symmetry": "B2u (∥ b)", "relative_intensity": 8, "raman_active": false, "kinetic_energy": "O 73%, Mn 27%", "motion": "stretches Mn–O"}, {"frequency_cm-1": 356, "symmetry": "B1u (∥ c)", "relative_intensity": 0, "raman_active": false, "kinetic_energy": "O 77%, Mn 23%", "motion": "stretches Mn–O"}, {"frequency_cm-1": 365, "symmetry": "Au", "relative_intensity": null, "raman_active": false, "kinetic_energy": "O 85%"}, {"frequency_cm-1": 375, "symmetry": "B3u (∥ a)", "relative_intensity": 13, "raman_active": false, "kinetic_energy": "O 63%, Mn 37%", "motion": "stretches Mn–O"}, {"frequency_cm-1": 379, "symmetry": "B2g", "relative_intensity": null, "raman_active": true, "kinetic_energy": "O 54%, Mn 46%"}, {"frequency_cm-1": 382, "symmetry": "B2u (∥ b)", "relative_intensity": 2, "raman_active": false, "kinetic_energy": "O 71%, Mn 29%"}, {"frequency_cm-1": 385, "symmetry": "B1u (∥ c)", "relative_intensity": 100, "raman_active": false, "kinetic_energy": "O 71%, Mn 29%", "motion": "stretches Mn–O"}, {"frequency_cm-1": 393, "symmetry": "B3g", "relative_intensity": null, "raman_active": true, "kinetic_energy": "O 54%, Mn 46%"}, {"frequency_cm-1": 400, "symmetry": "Au", "relative_intensity": null, "raman_active": false, "kinetic_energy": "O 76%, Mn 24%"}, {"frequency_cm-1": 400, "symmetry": "Ag", "relative_intensity": null, "raman_active": true, "kinetic_energy": "O 61%, Mn 39%"}, {"frequency_cm-1": 404, "symmetry": "B3u (∥ a)", "relative_intensity": 8, "raman_active": false, "kinetic_energy": "O 88%"}, {"frequency_cm-1": 406, "symmetry": "B1g", "relative_intensity": null, "raman_active": true, "kinetic_energy": "O 80%, Mn 20%"}, {"frequency_cm-1": 410, "symmetry": "B3g", "relative_intensity": null, "raman_active": true, "kinetic_energy": "O 81%, Mn 19%", "motion": "stretches Mn–O"}, {"frequency_cm-1": 413, "symmetry": "Au", "relative_intensity": null, "raman_active": false, "kinetic_energy": "O 87%"}, {"frequency_cm-1": 414, "symmetry": "B2u (∥ b)", "relative_intensity": 7, "raman_active": false, "kinetic_energy": "O 86%"}, {"frequency_cm-1": 414, "symmetry": "B2g", "relative_intensity": null, "raman_active": true, "kinetic_energy": "O 89%"}, {"frequency_cm-1": 415, "symmetry": "B1u (∥ c)", "relative_intensity": 5, "raman_active": false, "kinetic_energy": "O 93%", "motion": "stretches Mn–O"}, {"frequency_cm-1": 416, "symmetry": "Au", "relative_intensity": null, "raman_active": false, "kinetic_energy": "O 76%, Mn 24%"}, {"frequency_cm-1": 417, "symmetry": "B3u (∥ a)", "relative_intensity": 0, "raman_active": false, "kinetic_energy": "O 96%"}, {"frequency_cm-1": 420, "symmetry": "Ag", "relative_intensity": null, "raman_active": true, "kinetic_energy": "O 81%, Mn 19%"}, {"frequency_cm-1": 420, "symmetry": "B2u (∥ b)", "relative_intensity": 7, "raman_active": false, "kinetic_energy": "O 85%"}, {"frequency_cm-1": 422, "symmetry": "B1g", "relative_intensity": null, "raman_active": true, "kinetic_energy": "O 98%"}, {"frequency_cm-1": 424, "symmetry": "B2g", "relative_intensity": null, "raman_active": true, "kinetic_energy": "O 88%", "motion": "stretches Mn–O"}, {"frequency_cm-1": 427, "symmetry": "B1u (∥ c)", "relative_intensity": 13, "raman_active": false, "kinetic_energy": "O 89%"}, {"frequency_cm-1": 434, "symmetry": "B1g", "relative_intensity": null, "raman_active": true, "kinetic_energy": "O 96%", "motion": "stretches Mn–O"}, {"frequency_cm-1": 434, "symmetry": "B3g", "relative_intensity": null, "raman_active": true, "kinetic_energy": "O 96%"}, {"frequency_cm-1": 435, "symmetry": "B2g", "relative_intensity": null, "raman_active": true, "kinetic_energy": "O 93%", "motion": "stretches Mn–O"}, {"frequency_cm-1": 439, "symmetry": "B3u (∥ a)", "relative_intensity": 0, "raman_active": false, "kinetic_energy": "O 98%", "motion": "stretches Mn–O"}, {"frequency_cm-1": 440, "symmetry": "Au", "relative_intensity": null, "raman_active": false, "kinetic_energy": "O 97%", "motion": "stretches Mn–O"}, {"frequency_cm-1": 440, "symmetry": "Ag", "relative_intensity": null, "raman_active": true, "kinetic_energy": "O 96%"}, {"frequency_cm-1": 442, "symmetry": "B1u (∥ c)", "relative_intensity": 12, "raman_active": false, "kinetic_energy": "Mn 54%, O 46%"}, {"frequency_cm-1": 449, "symmetry": "B2u (∥ b)", "relative_intensity": 0, "raman_active": false, "kinetic_energy": "O 68%, Mn 32%"}, {"frequency_cm-1": 453, "symmetry": "B3g", "relative_intensity": null, "raman_active": true, "kinetic_energy": "O 87%"}, {"frequency_cm-1": 458, "symmetry": "Ag", "relative_intensity": null, "raman_active": true, "kinetic_energy": "O 77%, Mn 22%"}, {"frequency_cm-1": 459, "symmetry": "B1u (∥ c)", "relative_intensity": 0, "raman_active": false, "kinetic_energy": "O 85%"}, {"frequency_cm-1": 464, "symmetry": "B2u (∥ b)", "relative_intensity": 3, "raman_active": false, "kinetic_energy": "O 67%, Mn 33%"}, {"frequency_cm-1": 488, "symmetry": "B3g", "relative_intensity": null, "raman_active": true, "kinetic_energy": "O 82%, Mn 18%", "motion": "stretches Mn–O"}, {"frequency_cm-1": 513, "symmetry": "B1u (∥ c)", "relative_intensity": 16, "raman_active": false, "kinetic_energy": "O 85%", "motion": "stretches Mn–O"}, {"frequency_cm-1": 515, "symmetry": "Ag", "relative_intensity": null, "raman_active": true, "kinetic_energy": "O 76%, Mn 23%", "motion": "stretches Mn–O"}, {"frequency_cm-1": 516, "symmetry": "B2u (∥ b)", "relative_intensity": 66, "raman_active": false, "kinetic_energy": "O 76%, Mn 23%", "motion": "stretches Mn–O"}, {"frequency_cm-1": 537, "symmetry": "B3u (∥ a)", "relative_intensity": 19, "raman_active": false, "kinetic_energy": "O 89%", "motion": "stretches Mn–O"}, {"frequency_cm-1": 537, "symmetry": "B1g", "relative_intensity": null, "raman_active": true, "kinetic_energy": "O 96%", "motion": "stretches Mn–O"}, {"frequency_cm-1": 537, "symmetry": "Ag", "relative_intensity": null, "raman_active": true, "kinetic_energy": "O 99%", "motion": "stretches Mn–O"}, {"frequency_cm-1": 539, "symmetry": "B2g", "relative_intensity": null, "raman_active": true, "kinetic_energy": "O 97%", "motion": "stretches Mn–O"}, {"frequency_cm-1": 541, "symmetry": "B3g", "relative_intensity": null, "raman_active": true, "kinetic_energy": "O 96%", "motion": "stretches Mn–O"}, {"frequency_cm-1": 542, "symmetry": "B2u (∥ b)", "relative_intensity": 59, "raman_active": false, "kinetic_energy": "O 74%, Mn 25%", "motion": "stretches Mn–O"}, {"frequency_cm-1": 542, "symmetry": "Au", "relative_intensity": null, "raman_active": false, "kinetic_energy": "O 86%", "motion": "stretches Mn–O"}, {"frequency_cm-1": 555, "symmetry": "B1g", "relative_intensity": null, "raman_active": true, "kinetic_energy": "O 76%, Mn 24%", "motion": "stretches Mn–O"}, {"frequency_cm-1": 560, "symmetry": "B2g", "relative_intensity": null, "raman_active": true, "kinetic_energy": "O 72%, Mn 28%", "motion": "stretches Mn–O"}, {"frequency_cm-1": 565, "symmetry": "B2u (∥ b)", "relative_intensity": 6, "raman_active": false, "kinetic_energy": "O 79%, Mn 21%", "motion": "stretches Mn–O"}, {"frequency_cm-1": 566, "symmetry": "B1u (∥ c)", "relative_intensity": 1, "raman_active": false, "kinetic_energy": "O 78%, Mn 22%", "motion": "stretches Mn–O"}, {"frequency_cm-1": 572, "symmetry": "Ag", "relative_intensity": null, "raman_active": true, "kinetic_energy": "O 81%, Mn 19%", "motion": "stretches Mn–O"}, {"frequency_cm-1": 574, "symmetry": "B3g", "relative_intensity": null, "raman_active": true, "kinetic_energy": "O 82%, Mn 18%", "motion": "stretches Mn–O"}, {"frequency_cm-1": 581, "symmetry": "B3g", "relative_intensity": null, "raman_active": true, "kinetic_energy": "O 83%, Mn 17%", "motion": "stretches Mn–O"}, {"frequency_cm-1": 582, "symmetry": "B3u (∥ a)", "relative_intensity": 54, "raman_active": false, "kinetic_energy": "O 97%", "motion": "stretches Mn–O"}, {"frequency_cm-1": 582, "symmetry": "B1g", "relative_intensity": null, "raman_active": true, "kinetic_energy": "O 98%", "motion": "stretches Mn–O"}, {"frequency_cm-1": 588, "symmetry": "B1u (∥ c)", "relative_intensity": 37, "raman_active": false, "kinetic_energy": "O 65%, Mn 35%", "motion": "stretches Mn–O"}, {"frequency_cm-1": 589, "symmetry": "B3u (∥ a)", "relative_intensity": 65, "raman_active": false, "kinetic_energy": "O 63%, Mn 37%", "motion": "stretches Mn–O"}, {"frequency_cm-1": 590, "symmetry": "Au", "relative_intensity": null, "raman_active": false, "kinetic_energy": "O 61%, Mn 38%", "motion": "stretches Mn–O"}, {"frequency_cm-1": 592, "symmetry": "B1u (∥ c)", "relative_intensity": 0, "raman_active": false, "kinetic_energy": "O 88%", "motion": "stretches Mn–O"}, {"frequency_cm-1": 595, "symmetry": "B2u (∥ b)", "relative_intensity": 11, "raman_active": false, "kinetic_energy": "O 92%", "motion": "stretches Mn–O"}, {"frequency_cm-1": 598, "symmetry": "Ag", "relative_intensity": null, "raman_active": true, "kinetic_energy": "O 81%, Mn 18%", "motion": "stretches Mn–O"}, {"frequency_cm-1": 608, "symmetry": "B3g", "relative_intensity": null, "raman_active": true, "kinetic_energy": "O 94%", "motion": "stretches Mn–O"}, {"frequency_cm-1": 610, "symmetry": "Ag", "relative_intensity": null, "raman_active": true, "kinetic_energy": "O 94%", "motion": "stretches Mn–O"}, {"frequency_cm-1": 628, "symmetry": "Ag", "relative_intensity": null, "raman_active": true, "kinetic_energy": "O 74%, Mn 26%", "motion": "stretches Mn–O"}, {"frequency_cm-1": 631, "symmetry": "B1u (∥ c)", "relative_intensity": 2, "raman_active": false, "kinetic_energy": "O 89%", "motion": "stretches Mn–O"}, {"frequency_cm-1": 632, "symmetry": "B3g", "relative_intensity": null, "raman_active": true, "kinetic_energy": "O 72%, Mn 27%", "motion": "stretches Mn–O"}, {"frequency_cm-1": 637, "symmetry": "B2u (∥ b)", "relative_intensity": 18, "raman_active": false, "kinetic_energy": "O 75%, Mn 25%", "motion": "stretches Mn–O"}, {"frequency_cm-1": 642, "symmetry": "B2u (∥ b)", "relative_intensity": 7, "raman_active": false, "kinetic_energy": "O 74%, Mn 26%", "motion": "stretches Mn–O"}, {"frequency_cm-1": 645, "symmetry": "B1u (∥ c)", "relative_intensity": 0, "raman_active": false, "kinetic_energy": "O 73%, Mn 27%", "motion": "stretches Mn–O"}, {"frequency_cm-1": 660, "symmetry": "B2u (∥ b)", "relative_intensity": 1, "raman_active": false, "kinetic_energy": "O 78%, Mn 22%", "motion": "stretches Mn–O"}, {"frequency_cm-1": 661, "symmetry": "B3g", "relative_intensity": null, "raman_active": true, "kinetic_energy": "O 96%", "motion": "stretches Mn–O"}, {"frequency_cm-1": 668, "symmetry": "Ag", "relative_intensity": null, "raman_active": true, "kinetic_energy": "O 97%", "motion": "stretches Mn–O"}, {"frequency_cm-1": 729, "symmetry": "B1u (∥ c)", "relative_intensity": 15, "raman_active": false, "kinetic_energy": "O 93%", "motion": "stretches Mn–O"}, {"frequency_cm-1": 748, "symmetry": "B3g", "relative_intensity": null, "raman_active": true, "kinetic_energy": "O 92%", "motion": "stretches Mn–O"}]}, "structure": {"cell": {"a": 5.716, "b": 13.167, "c": 20.071}, "sites": [["Ba", "8f", 0, 0.0838, 0.322], ["Ba", "8f", 0, 0.1239, 0.8363], ["Ba", "8f", 0, 0.1452, 0.5222], ["Mn", "4a", 0, 0, 0], ["Mn", "8f", 0, 0.121, 0.0928], ["Mn", "8f", 0, 0.2543, 0.6885], ["O", "8e", 0.25, 0.2399, 0.25], ["O", "8f", 0, 0.0891, 0.1841], ["O", "8f", 0, 0.1169, 0.684], ["O", "8f", 0, 0.1451, 0.9984], ["O", "16g", 0.2164, 0.2241, 0.1151], ["O", "16g", 0.2232, 0.0183, 0.069]], "relaxed_in": "r²SCAN+U (U = 1.7 eV on Mn)", "starting_structure": "a measured one from the Crystallography Open Database"}, "ground_state": {"method": "r²SCAN+U", "program": "dft", "energy_above_hull_meV_per_atom": 0, "magnetic_order": "antiferromagnetic"}, "notes_on_the_results": {"notes": ["The second strongest line, at 350 cm⁻¹, is 87% as strong as the strongest, so a small error could make them change places.", "The Born charges, as means over directions and each element's atoms, are 2.95 for Ba, 3.69 for Mn and −2.26 for O. A line's dipole needn't follow from the mean Born charges, since their principal values run from 2.16 to 3.64 for Ba, from 1.94 to 5.74 for Mn and from −5.34 to −1.24 for O.", "The remaining notes are on the crystal's structure and ground state.", "In rougher runs, whose k-points may differ, another magnetic order lies only 1.4 meV per Mn above the one that is given, and has a gap in r²SCAN+U that is about 0.3 eV narrower."]}, "run_times": {"this_property": ["r²SCAN+U finite-difference Γ-point phonons with their ground state (108 atoms, 12 k-points, spin-polarised): 2.6 h on 16 vCPUs (Intel Xeon).", "r²SCAN+U single point with Berry-phase polarisation, 50 runs (108 atoms, 30 k-points, spin-polarised): 2.5 to 13 min each on 16 vCPUs, summing to 6.5 h.", "HSE06 single point (108 atoms, 4 k-points, spin-polarised): 9.0 min on 16 vCPUs (Intel Xeon).", "HSE06 DFPT permittivity and Born charges with their ground state (108 atoms, 4 k-points, further k-points of its own for the field's response, spin-polarised): 69 min on 32 vCPUs (Intel Xeon).", "Together these used 184 vCPU-hours."]}}